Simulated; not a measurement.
{"series": "Ions by the loss of OAc from AlMeₙ(OAc), in the gas", "what_changes": "the number of Me ligands, n", "about": "These values are gathered from the members' own records, and the series may have further members that aren't given here. A pair of members is compared in the methods that have both. The methods disagree on it if two put it in opposite orders, each by more than any stated margin, and it's otherwise too close to tell if one is within that margin. Signs are counted likewise. A percentage is null where the mean size is within the margin. Agreement between methods doesn't show that they're right.", "quantities": [{"quantity": "the threshold at 0 K of dissociative attachment, with the electron on what is lost, in eV", "methods_and_checks": ["A threshold is the least energy that an electron has to bring for the parts at rest, with no barrier or resonance calculated, and a negative one means that the step gives out energy. Single points in PySCF, in a triple-zeta basis with diffuse functions (quadruple zeta for CCSD(T)), on ωB97X-D3(BJ) structures, with a shared spin–orbit shift and, unless the value is vertical, zero-point energy. A member may never have been made. Each ion has the lowest form that any start reached. Other isomers weren't searched for, and may lie lower. Thresholds of attachment aren't checked against measurements."], "members": [{"member": "e⁻ + Al(OAc) → Al + OAc⁻", "ωB97M-V": 2.28, "PBE0-D3(BJ)": 2.1, "r²SCAN-D4": 2.11, "B2GP-PLYP-D3(BJ)": 2.15, "CCSD(T)": 2.18}, {"member": "e⁻ + AlMe(OAc) → AlMe + OAc⁻", "ωB97M-V": 0.87, "PBE0-D3(BJ)": 1.13, "r²SCAN-D4": 1.33, "B2GP-PLYP-D3(BJ)": 1.03, "CCSD(T)": 0.98}, {"member": "e⁻ + AlMe2(OAc) → AlMe2 + OAc⁻", "ωB97M-V": 2.93, "PBE0-D3(BJ)": 2.7, "r²SCAN-D4": 2.74, "B2GP-PLYP-D3(BJ)": 2.8, "CCSD(T)": 2.87}], "agreement": {"margin": 0.05, "all methods": {"on_each_member's_sign": {"agree": 3, "disagree": 0}, "on_each_pair's_order": {"agree": 3, "disagree": 0}}, "PBE0-D3(BJ) against ωB97M-V": {"on_each_member's_sign": {"agree": 3, "disagree": 0}, "on_each_pair's_order": {"agree": 3, "disagree": 0}, "mean_difference": -0.05, "mean_absolute_difference_as_percent_of_the_mean_size": 11.0, "mean_absolute_difference_in_changes_between_members_as_percent_of_their_mean_size": 23.8}, "r²SCAN-D4 against ωB97M-V": {"on_each_member's_sign": {"agree": 3, "disagree": 0}, "on_each_pair's_order": {"agree": 3, "disagree": 0}, "mean_difference": 0.0333, "mean_absolute_difference_as_percent_of_the_mean_size": 13.5, "mean_absolute_difference_in_changes_between_members_as_percent_of_their_mean_size": 31.6}, "B2GP-PLYP-D3(BJ) against ωB97M-V": {"on_each_member's_sign": {"agree": 3, "disagree": 0}, "on_each_pair's_order": {"agree": 3, "disagree": 0}, "mean_difference": -0.0333, "mean_absolute_difference_as_percent_of_the_mean_size": 6.9, "mean_absolute_difference_in_changes_between_members_as_percent_of_their_mean_size": 14.1}, "CCSD(T) against ωB97M-V": {"on_each_member's_sign": {"agree": 3, "disagree": 0}, "on_each_pair's_order": {"agree": 3, "disagree": 0}, "mean_difference": -0.0167, "mean_absolute_difference_as_percent_of_the_mean_size": 4.4, "mean_absolute_difference_in_changes_between_members_as_percent_of_their_mean_size": 10.2}}}, {"quantity": "the threshold at 0 K of dissociative ionisation, in eV", "methods_and_checks": ["A threshold is the least energy that an electron has to bring for the parts at rest, with no barrier or resonance calculated, and a negative one means that the step gives out energy. Single points in PySCF, in a triple-zeta basis with diffuse functions (quadruple zeta for CCSD(T)), on ωB97X-D3(BJ) structures, with a shared spin–orbit shift and, unless the value is vertical, zero-point energy. A member may never have been made. Each ion has the lowest form that any start reached. Other isomers weren't searched for, and may lie lower. The check that follows covers only the members that are marked as within it. On 16 measured thresholds of dissociative ionisation (of halomethanes, three hydrides and three carbonyls), ωB97M-V is off by a mean of 0.25 eV (2.1%), which passes the limit of 3% that was set beforehand, as do its trends."], "members": [{"member": "e⁻ + Al(OAc) → Al⁺ + OAc + 2 e⁻", "ωB97M-V": 11.17, "PBE0-D3(BJ)": 11.2, "r²SCAN-D4": 11.14, "B2GP-PLYP-D3(BJ)": 11.19, "CCSD(T)": 11.4}, {"member": "e⁻ + AlMe(OAc) → AlMe⁺ + OAc + 2 e⁻", "ωB97M-V": 11.83, "PBE0-D3(BJ)": 11.79, "r²SCAN-D4": 11.75, "B2GP-PLYP-D3(BJ)": 11.87, "CCSD(T)": 12.08}, {"member": "e⁻ + AlMe2(OAc) → AlMe2⁺ + OAc + 2 e⁻", "ωB97M-V": 12.15, "PBE0-D3(BJ)": 11.92, "r²SCAN-D4": 11.87, "B2GP-PLYP-D3(BJ)": 12.07, "CCSD(T)": 12.28}], "agreement": {"margin": 0.05, "all methods": {"on_each_member's_sign": {"agree": 3, "disagree": 0}, "on_each_pair's_order": {"agree": 3, "disagree": 0}}, "PBE0-D3(BJ) against ωB97M-V": {"on_each_member's_sign": {"agree": 3, "disagree": 0}, "on_each_pair's_order": {"agree": 3, "disagree": 0}, "mean_difference": -0.08, "mean_absolute_difference_as_percent_of_the_mean_size": 0.9, "mean_absolute_difference_in_changes_between_members_as_percent_of_their_mean_size": 26.5}, "r²SCAN-D4 against ωB97M-V": {"on_each_member's_sign": {"agree": 3, "disagree": 0}, "on_each_pair's_order": {"agree": 3, "disagree": 0}, "mean_difference": -0.13, "mean_absolute_difference_as_percent_of_the_mean_size": 1.1, "mean_absolute_difference_in_changes_between_members_as_percent_of_their_mean_size": 25.5}, "B2GP-PLYP-D3(BJ) against ωB97M-V": {"on_each_member's_sign": {"agree": 3, "disagree": 0}, "on_each_pair's_order": {"agree": 3, "disagree": 0}, "mean_difference": -0.00667, "mean_absolute_difference_as_percent_of_the_mean_size": 0.4, "mean_absolute_difference_in_changes_between_members_as_percent_of_their_mean_size": 12.2}, "CCSD(T) against ωB97M-V": {"on_each_member's_sign": {"agree": 3, "disagree": 0}, "on_each_pair's_order": {"agree": 3, "disagree": 0}, "mean_difference": 0.203, "mean_absolute_difference_as_percent_of_the_mean_size": 1.7, "mean_absolute_difference_in_changes_between_members_as_percent_of_their_mean_size": 12.2}}}, {"quantity": "the threshold at 0 K of dissociative attachment, with the electron on what remains, in eV", "methods_and_checks": ["A threshold is the least energy that an electron has to bring for the parts at rest, with no barrier or resonance calculated, and a negative one means that the step gives out energy. Single points in PySCF, in a triple-zeta basis with diffuse functions (quadruple zeta for CCSD(T)), on ωB97X-D3(BJ) structures, with a shared spin–orbit shift and, unless the value is vertical, zero-point energy. A member may never have been made. Each ion has the lowest form that any start reached. Other isomers weren't searched for, and may lie lower. Thresholds of attachment aren't checked against measurements."], "members": [{"member": "e⁻ + Al(OAc) → Al⁻ + OAc", "ωB97M-V": 5.19, "PBE0-D3(BJ)": 4.61, "r²SCAN-D4": 4.39, "B2GP-PLYP-D3(BJ)": 5.0, "CCSD(T)": 5.0}, {"member": "e⁻ + AlMe2(OAc) → AlMe2⁻ + OAc", "ωB97M-V": 5.23, "PBE0-D3(BJ)": 4.94, "r²SCAN-D4": 4.89, "B2GP-PLYP-D3(BJ)": 5.16, "CCSD(T)": 5.13}], "agreement": {"margin": 0.05, "all methods": {"on_each_member's_sign": {"agree": 2, "disagree": 0}, "on_each_pair's_order": {"agree": 0, "disagree": 0, "too_close_to_tell": 1}}, "PBE0-D3(BJ) against ωB97M-V": {"on_each_member's_sign": {"agree": 2, "disagree": 0}, "on_each_pair's_order": {"agree": 0, "disagree": 0, "too_close_to_tell": 1}, "mean_difference": -0.435, "mean_absolute_difference_as_percent_of_the_mean_size": 8.3, "mean_absolute_difference_in_changes_between_members_as_percent_of_their_mean_size": null}, "r²SCAN-D4 against ωB97M-V": {"on_each_member's_sign": {"agree": 2, "disagree": 0}, "on_each_pair's_order": {"agree": 0, "disagree": 0, "too_close_to_tell": 1}, "mean_difference": -0.57, "mean_absolute_difference_as_percent_of_the_mean_size": 10.9, "mean_absolute_difference_in_changes_between_members_as_percent_of_their_mean_size": null}, "B2GP-PLYP-D3(BJ) against ωB97M-V": {"on_each_member's_sign": {"agree": 2, "disagree": 0}, "on_each_pair's_order": {"agree": 0, "disagree": 0, "too_close_to_tell": 1}, "mean_difference": -0.13, "mean_absolute_difference_as_percent_of_the_mean_size": 2.5, "mean_absolute_difference_in_changes_between_members_as_percent_of_their_mean_size": null}, "CCSD(T) against ωB97M-V": {"on_each_member's_sign": {"agree": 2, "disagree": 0}, "on_each_pair's_order": {"agree": 0, "disagree": 0, "too_close_to_tell": 1}, "mean_difference": -0.145, "mean_absolute_difference_as_percent_of_the_mean_size": 2.8, "mean_absolute_difference_in_changes_between_members_as_percent_of_their_mean_size": null}}}]}